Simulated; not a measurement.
{"film": "hydrogenated amorphous silicon nitride (SiN:H) with 20% H", "guest": "Cs", "charge": "+1", "method": "Plane-wave PAW DFT in our DFT code, at Γ, in fixed periodic cells with one added atom of the guest. Many starts were proposed by a learned potential, and r²SCAN found every structure here, with a cutoff of 330 eV, coarse grids and a held total spin. Energies are single points at those structures, with a free spin and the program's search for lower electronic states, in r²SCAN, r²SCAN+rVV10 and PBEsol at 570 eV, and in HSE06 and DD-PBE0 at 510 eV. (The cutoffs are smooth, and the program's warnings quote their upper ends, 10% higher.) Another method may prefer another site, spin or path than r²SCAN's. DD-PBE0 is PBE0 with 1/ε∞ of exact exchange, here 0.28. A full shell with a wide gap was tested for a magnetic state only in r²SCAN. There is no spin–orbit coupling, and no thermal or zero-point term. A cell's highest filled and lowest empty Kohn–Sham levels are given where they lie at the guest, shifted for its images, which can put them outside the gap.", "cells": "The film is modelled by 5 periodic cells, with no surface, which were chosen from 12 for a low energy and a wide gap. Each was built from chosen groups, with no dangling bond, by Wooten, Winer and Weaire's bond switching on our own rough springs, at a chosen 2.5 g/cm³, so its chemistry is assumed, and a deposited film has more defects. The learned potential PET-MAD-S 1.6 then relaxed each, with or without a brief anneal, and kept whichever of 40 or more local disturbances lowered it, and r²SCAN+rVV10 relaxed it to zero stress. This record uses 4 of them. Once relaxed, the fourth has one twofold N.", "check_against_measurements": "This has only loose comparisons. r²SCAN's barrier of Cu⁺ is 31% over a tracer's 1.1 eV in a CVD nitride with 16% H (Gupta et al., Appl. Phys. Lett., 1992, where the charge is our assumption). Na⁺'s is nine times a fit to flat-band shifts, whose prefactor is too low for a hop in the bulk. In the method's main check, which it missed, singly charged ions' barriers in SiO₂ and As₂Se₃ were about a quarter too low.", "known_errors": "Cells' barriers scatter by a median 21% of their mean. A missed chain leaves a barrier too high, and a missed site too low. Searched twice as hard from another seed, 11 barriers under 2.8 eV moved by a mean of 7% (37% at worst). Higher ones are usually too high: 11 moved by a mean of 12% (39% at worst), mostly downwards. The RPA, at r²SCAN's structures, differed from 113 full shells' barriers by a mean of 4%, and VASP's r²SCAN from 14 barriers by 1%. In cells four times as large, 9 barriers at charge +1 moved by a mean of 1.4%, and 3 other saddles weren't found again. Real films have rarer and deeper traps, and other defects, than a few small cells do.", "film_alone": {"atoms_in_a_cell": {"Si": 44, "N": 62, "H": 26}, "density_g_per_cm3": 2.55, "r²SCAN_permittivity_at_Γ_as_a_median_of_three_cells": {"static": 6.71, "optical": 3.53}, "gap_at_Γ_eV": {"r²SCAN": 4.3, "r²SCAN+rVV10": 4.19, "PBEsol": 3.71, "HSE06": 5.17, "DD-PBE0": 6.19}, "flaws_summed_over_these_cells": {"N with 4 bonds": 1, "N with 2 bonds": 1}}, "definitions": "A cell's barrier is the highest top on the lowest chain of hops found that takes the guest from its lowest site to a site at least 10 Å away, and counts from the lowest site. The search, in r²SCAN, pulled the guest from the low sites in many directions, ran elastic bands between some of them, converged the saddles that mattered, and relaxed to both sides of each. The other methods were run only at the first site and r²SCAN's one or two highest tops, so they can miss their own highest. It's that atom's own barrier, with no field and no other defect. The charge is the whole cell's, and the barrier has no correction for its images. The film's strain energy is that of its atoms as they stand, with the guest taken away, over the untouched film. Its lasting change compares the last site with the first, each emptied and relaxed. Two of the film's atoms count as bonded up to 0.33 Å over their covalent radii's sum, unless both are Si, Ge, B or P and they share two or more N, O or C neighbours. A bond is listed as broken or made only if their distance also changes by over 0.5 Å, and a metal's contacts with metals, Si or Ge aren't listed.", "this_charge's_mean_energy_over_the_stablest_at_mid-gap_eV": {"r²SCAN": 0.0, "HSE06": 0.0}, "mean_barrier_eV": {"r²SCAN": 4.94, "r²SCAN+rVV10": 4.9, "PBEsol": 4.26, "HSE06": 4.77, "DD-PBE0": 4.8}, "methods_spread_percent_of_r²SCAN's": 14, "methods_agree_on_the_cells'_order": true, "rates": {"about": "log₁₀ of the rate a second of such a move, from each method's mean barrier, with an assumed prefactor of 10¹³ a second, no field, and the film and the charge unchanged. An error of 0.2 eV is 1.5 powers of ten at 400 °C.", "100 °C": {"r²SCAN": -53.7, "r²SCAN+rVV10": -53.2, "PBEsol": -44.5, "HSE06": -51.4, "DD-PBE0": -51.8, "r²SCAN's_slowest_and_fastest_cells": [-81.4, -38.6]}, "400 °C": {"r²SCAN": -24.0, "r²SCAN+rVV10": -23.7, "PBEsol": -18.9, "HSE06": -22.7, "DD-PBE0": -22.9, "r²SCAN's_slowest_and_fastest_cells": [-39.3, -15.6]}}, "by_cell": {"cell 1": {"search": "13 paths that a learned potential proposed, 303 pulls and 8 bands met 69 sites and 48 converged saddles, in 11,335 force calls, of which the last 5,051 gained little or nothing.", "barrier_eV": {"r²SCAN": 3.82, "r²SCAN+rVV10": 3.84, "PBEsol": 3.35, "HSE06": 3.58, "DD-PBE0": 3.58}, "r²SCAN": {"lowest_site": {"film's_bonds_changed": "none", "neighbours_Å": "H 2.69, H 2.84, H 2.86, N 2.86, N 3.00, N 3.04, H 3.16, H 3.30, N 3.35, N 3.57", "guest's_Bader_charge_e": 0.84, "cell's_moment_μB": 0, "film's_strain_energy_eV": 0.57, "atoms_within_3.6_Å_of_the_guest_xyz": "H 1.93 0.49 1.80; H -2.21 -1.57 0.87; H 0.28 0.08 -2.84; N 0.40 -2.75 0.70; N -2.04 1.24 -1.82; N -1.36 2.68 0.46; H -0.53 3.04 0.03; H -0.49 -2.89 1.17; H 2.56 1.45 -1.15; N 0.62 1.04 -2.96; H -3.00 0.57 1.24; N 3.22 -0.93 0.00; Si -2.66 2.13 -0.47; Si 2.97 -0.54 1.68; H 2.66 2.20 0.52; Si -0.81 1.99 -2.82; N -0.89 -2.93 -1.85; Si 0.50 -3.45 -0.87"}, "highest_top": {"distance_from_the_lowest_site_Å": 8.9, "film's_bonds_changed_since_then": "none", "neighbours_Å": "H 2.44, N 2.49, H 2.49, H 2.50, N 2.76, H 2.77, N 3.05", "guest's_Bader_charge_e": 0.78, "cell's_moment_μB": 0, "film's_strain_energy_eV": 1.99, "atoms_within_3.6_Å_of_the_guest_xyz": "H -1.11 1.08 1.89; N 1.77 -0.02 -1.75; H -0.82 -1.11 2.07; H -1.54 1.22 -1.54; N -2.71 -0.49 0.22; H 1.99 0.66 1.81; H 1.85 0.97 -1.96; N 1.24 0.72 2.50; Si 0.28 -0.63 2.93; Si -2.67 0.30 -1.36; N 2.26 -2.03 0.18; Si 2.92 -0.68 -0.67; Si -2.50 0.72 1.65; N 3.39 0.59 0.36"}, "hops": [{"top_eV": 1.25, "neighbours_at_the_top_Å": "H 2.38, H 2.42, H 2.63, H 2.91, H 2.93, H 3.27, N 3.60", "next_site_eV": 0.85, "neighbours_there_Å": "H 2.55, H 2.67, H 2.69, H 2.72, N 2.95, H 2.98, N 3.03", "guest_moves_Å": 4.5, "film's_largest_move_Å": 0.9, "lesser_sites_passed": 1}, {"top_eV": 1.11, "neighbours_at_the_top_Å": "H 2.19, H 2.67, H 2.69, H 2.83, N 2.92, N 2.92, H 3.03, N 3.56", "next_site_eV": 0.34, "neighbours_there_Å": "H 2.75, N 2.87, H 2.89, H 2.91, N 2.92, N 2.99, N 3.09, N 3.22", "guest_moves_Å": 0.5, "film's_largest_move_Å": 2.3}, {"top_eV": 1.18, "neighbours_at_the_top_Å": "H 2.28, N 2.77, N 2.90, N 2.92, H 2.98, H 3.05, N 3.07, N 3.15, H 3.27, N 3.67", "next_site_eV": 1.0, "neighbours_there_Å": "H 2.73, N 2.82, N 2.88, H 2.90, N 2.98, H 3.05, N 3.13, H 3.22, N 3.28", "guest_moves_Å": 0.5, "film's_largest_move_Å": 2.3}, {"top_eV": 1.79, "neighbours_at_the_top_Å": "N 2.66, H 2.76, N 2.94, Si 2.95, N 2.96, N 3.12, N 3.23, H 3.32, N 3.44", "next_site_eV": 0.74, "neighbours_there_Å": "H 2.50, N 2.70, N 2.84, N 3.03, N 3.06, H 3.12", "guest_moves_Å": 4.1, "film's_largest_move_Å": 2.1}, {"top_eV": 3.82, "neighbours_at_the_top_Å": "H 2.44, N 2.49, H 2.49, H 2.50, N 2.76, H 2.77, N 3.05", "next_site_eV": 0.43, "neighbours_there_Å": "H 2.61, H 2.67, H 2.70, H 2.71, H 2.79, H 2.84, H 2.95, H 3.33", "guest_moves_Å": 6.0, "film's_largest_move_Å": 1.4, "lesser_sites_passed": 1}], "film's_bonds_changed_at_the_end": "none", "lasting_change_in_the_film_eV": 0.0}}, "cell 2": {"search": "3 paths that a learned potential proposed, 200 pulls and 8 bands met 63 sites and 17 converged saddles, in 9,333 force calls, of which the last 5,002 gained little or nothing.", "barrier_eV": {"r²SCAN": 4.98, "r²SCAN+rVV10": 4.94, "PBEsol": 4.31, "HSE06": 4.8, "DD-PBE0": 4.83}, "r²SCAN": {"lowest_site": {"film's_bonds_changed": "none", "neighbours_Å": "H 2.73, H 2.80, H 2.91, H 3.07, N 3.14, N 3.19, N 3.28, Si 3.32, H 3.33, N 3.72", "guest's_Bader_charge_e": 0.85, "cell's_moment_μB": 0, "film's_strain_energy_eV": 0.57, "atoms_within_3.6_Å_of_the_guest_xyz": "H -1.62 -0.71 2.08; H -2.41 1.10 -0.92; H -1.16 2.66 0.25; N -2.56 0.22 -1.42; H 0.90 -1.08 -2.72; N 2.61 -1.29 1.17; H -0.41 0.15 3.16; N -1.88 -1.68 1.96; N 2.62 1.81 0.26; H 2.23 -1.11 2.10; N -0.67 3.01 1.08; N -0.19 -3.03 -1.24; Si 3.30 0.14 0.36; H 2.72 -1.13 -1.57; H -0.86 2.84 -1.54; H -1.19 -2.95 -1.44; N 3.31 -0.36 -1.27"}, "highest_top": {"distance_from_the_lowest_site_Å": 7.0, "film's_bonds_changed_since_then": "none", "neighbours_Å": "N 2.57, N 2.64, N 2.67, N 2.71, Si 2.87, N 2.90, N 2.98", "guest's_Bader_charge_e": 0.77, "cell's_moment_μB": 0, "film's_strain_energy_eV": 2.84, "atoms_within_3.6_Å_of_the_guest_xyz": "N 0.60 -2.18 -1.22; N -1.19 2.36 -0.03; N -0.96 0.88 -2.34; N 0.06 0.83 2.58; H -1.86 0.67 -1.89; H 1.40 -1.72 -1.64; Si -0.45 2.34 1.60; Si 1.04 -2.64 0.47; N 0.11 -2.17 1.92; N 2.45 1.69 0.20; Si 0.78 -0.83 2.96; H 2.90 1.19 -0.56; Si -0.61 2.51 -1.89; N 2.60 -1.89 0.48; Si 1.67 3.16 -0.23"}, "hops": [{"top_eV": 0.42, "neighbours_at_the_top_Å": "H 2.31, H 2.68, H 2.90, H 2.93, N 3.02, N 3.10, N 3.47, N 3.60", "next_site_eV": 0.08, "neighbours_there_Å": "H 2.69, H 2.69, H 2.81, N 3.14, N 3.19, H 3.26, N 3.50", "guest_moves_Å": 0.2, "film's_largest_move_Å": 2.0}, {"top_eV": 1.41, "neighbours_at_the_top_Å": "H 2.39, H 2.72, N 2.80, H 2.82, N 2.91", "next_site_eV": 0.45, "neighbours_there_Å": "H 2.80, H 2.85, H 2.85, H 2.96, N 2.98, N 3.01, H 3.12, N 3.14, N 3.17", "guest_moves_Å": 4.4, "film's_largest_move_Å": 1.7, "lesser_sites_passed": 1}, {"top_eV": 1.83, "neighbours_at_the_top_Å": "H 2.76, H 2.80, H 2.85, H 2.88, N 2.97, N 3.00, N 3.08, H 3.13, H 3.15, N 3.22, N 3.35", "next_site_eV": 0.09, "neighbours_there_Å": "H 2.78, H 2.81, N 2.97, H 3.03, H 3.05, N 3.07, H 3.11, H 3.17, N 3.28", "guest_moves_Å": 0.3, "film's_largest_move_Å": 3.8}, {"top_eV": 0.67, "neighbours_at_the_top_Å": "H 2.79, H 2.82, N 2.97, H 3.06, H 3.07, H 3.08, N 3.09, H 3.25, N 3.28", "next_site_eV": 0.42, "neighbours_there_Å": "H 2.79, H 2.82, N 2.98, H 3.03, H 3.06, H 3.07, N 3.09, H 3.17, N 3.26", "guest_moves_Å": 0.1, "film's_largest_move_Å": 2.2}, {"top_eV": 4.98, "neighbours_at_the_top_Å": "N 2.57, N 2.64, N 2.67, N 2.71, Si 2.87, N 2.90, N 2.98", "next_site_eV": 0.83, "neighbours_there_Å": "H 2.70, N 2.82, N 2.83, N 2.87, N 2.93, N 3.10, N 3.13, N 3.20, N 3.25, N 3.32", "guest_moves_Å": 5.1, "film's_largest_move_Å": 1.6, "lesser_sites_passed": 2}, {"top_eV": 2.67, "neighbours_at_the_top_Å": "H 2.40, N 2.71, N 2.76, N 2.83, H 2.85, N 3.01, N 3.10, N 3.39", "next_site_eV": 1.18, "neighbours_there_Å": "H 2.41, N 2.90, N 2.92, N 2.94, N 2.97, N 3.08, N 3.11, N 3.43", "guest_moves_Å": 5.1, "film's_largest_move_Å": 1.5, "lesser_sites_passed": 1}], "film's_bonds_changed_at_the_end": "none", "lasting_change_in_the_film_eV": 0.1}}, "cell 3": {"search": "5 paths that a learned potential proposed, 433 pulls (7 of them drawing together atoms of the film that had lost a bond) and 17 bands met 108 sites and 51 converged saddles, in 21,960 force calls, of which the last 7,257 gained little or nothing.", "barrier_eV": {"r²SCAN": 3.99, "r²SCAN+rVV10": 3.9, "PBEsol": 3.33, "HSE06": 3.95, "DD-PBE0": 4.02}, "r²SCAN": {"lowest_site": {"film's_bonds_changed": {"broken": {"Si–N": 4}, "made": {"Si–N": 4}}, "neighbours_Å": "H 2.41, H 2.63, H 2.79, H 2.94, N 3.11, H 3.12, N 3.21, N 3.21", "guest's_Bader_charge_e": 0.85, "cell's_moment_μB": 0, "film's_strain_energy_eV": 0.68, "atoms_within_3.6_Å_of_the_guest_xyz": "H 1.35 -1.95 -0.44; H -1.30 -0.13 2.29; H 1.30 1.41 -2.03; H 0.59 0.38 2.86; N 1.57 2.12 -1.34; N -2.89 1.15 -0.22; H -0.28 -1.87 -2.49; N -0.92 3.07 -0.16; N -2.72 -1.23 -1.20; Si -2.15 -1.33 2.31; H -0.68 3.29 0.81; N -1.50 -2.74 1.52; Si -2.99 0.31 -1.79; H -1.23 0.03 -3.28"}, "highest_top": {"distance_from_the_lowest_site_Å": 8.3, "film's_bonds_changed_since_then": {"broken": {"Si–N": 4, "Si–H": 1}, "made": {"Si–N": 5, "Si–H": 1}}, "neighbours_Å": "H 2.39, H 2.46, N 2.74, H 2.76, N 2.87, N 2.95", "guest's_Bader_charge_e": 0.81, "cell's_moment_μB": 0, "film's_strain_energy_eV": 3.83, "atoms_within_3.6_Å_of_the_guest_xyz": "H -1.99 1.12 0.68; H 1.51 1.07 -1.62; N -1.50 -1.72 1.52; H -0.12 -2.46 -1.25; N 2.67 -1.01 -0.33; H 2.17 -1.88 -0.46; N -0.52 2.74 0.96; Si 2.57 0.08 -1.65; Si -1.20 2.84 -0.56; N -0.39 -2.23 -2.20; N 0.07 2.79 -1.67; N -1.43 0.80 2.95; Si -2.49 -0.41 2.25; N -2.63 2.10 -1.18; Si -0.26 -2.32 2.70"}, "hops": [{"top_eV": 2.0, "neighbours_at_the_top_Å": "H 2.41, H 2.58, H 2.68, N 2.69, N 2.72, H 2.78, N 3.08, N 3.18", "next_site_eV": 0.64, "neighbours_there_Å": "H 2.58, N 2.81, H 2.82, N 2.90, N 3.02, N 3.05, N 3.08, N 3.18, N 3.21, N 3.27, N 3.36, N 3.39, N 3.56", "guest_moves_Å": 4.8, "film's_largest_move_Å": 0.8}, {"top_eV": 2.0, "neighbours_at_the_top_Å": "H 2.58, H 2.67, H 2.84, N 2.91, N 3.00, N 3.14, N 3.21, N 3.42", "next_site_eV": 0.61, "neighbours_there_Å": "H 2.61, H 2.75, N 2.77, H 3.10, H 3.13, N 3.13, N 3.19, H 3.22, N 3.38", "guest_moves_Å": 3.6, "film's_largest_move_Å": 2.1, "lesser_sites_passed": 2}, {"top_eV": 1.63, "neighbours_at_the_top_Å": "H 2.50, H 2.67, H 2.86, H 2.88, N 2.94, N 3.32, N 3.55", "next_site_eV": 0.23, "neighbours_there_Å": "H 2.37, H 2.62, H 2.75, H 2.87, H 2.90, H 3.04, H 3.29, H 3.31, N 3.31", "guest_moves_Å": 2.5, "film's_largest_move_Å": 2.7, "lesser_sites_passed": 3}, {"top_eV": 2.7, "neighbours_at_the_top_Å": "H 2.21, H 2.61, H 2.70, N 2.77, N 2.91", "next_site_eV": 0.92, "neighbours_there_Å": "H 2.58, H 2.68, H 2.77, N 2.90, H 2.92, N 3.01, H 3.10", "guest_moves_Å": 5.1, "film's_largest_move_Å": 1.5, "lesser_sites_passed": 2}, {"top_eV": 3.99, "neighbours_at_the_top_Å": "H 2.39, H 2.46, N 2.74, H 2.76, N 2.87, N 2.95", "next_site_eV": 1.81, "neighbours_there_Å": "H 2.54, H 2.67, N 2.69, N 2.83, N 2.85, N 2.85, Si 3.02, N 3.08, N 3.08, N 3.10, N 3.43", "guest_moves_Å": 5.0, "film's_largest_move_Å": 2.3, "lesser_sites_passed": 3}, {"top_eV": 3.43, "neighbours_at_the_top_Å": "H 2.59, H 2.65, H 2.68, N 2.73, N 2.87, N 2.96, H 2.99, N 2.99, N 3.09", "next_site_eV": 0.97, "neighbours_there_Å": "H 2.66, H 2.71, N 2.76, H 2.90, N 2.92, N 2.93, N 2.95, N 2.96, N 3.03, Si 3.07, N 3.44, N 3.65", "guest_moves_Å": 0.5, "film's_largest_move_Å": 1.3, "lesser_sites_passed": 2}], "film's_bonds_changed_at_the_end": "none", "lasting_change_in_the_film_eV": 0.06}}, "cell 4": {"search": "6 paths that a learned potential proposed, 381 pulls and 9 bands met 61 sites and 14 converged saddles, in 17,492 force calls, of which the last 9,154 gained little or nothing.", "barrier_eV": {"r²SCAN": 6.99, "r²SCAN+rVV10": 6.94, "PBEsol": 6.08, "HSE06": 6.76, "DD-PBE0": 6.76}, "r²SCAN": {"lowest_site": {"film's_bonds_changed": "none", "neighbours_Å": "H 2.85, H 2.92, N 3.21, N 3.46, N 3.62", "guest's_Bader_charge_e": 0.89, "cell's_moment_μB": 0, "film's_strain_energy_eV": 0.33, "atoms_within_3.6_Å_of_the_guest_xyz": "H 2.37 -1.34 0.85; H -1.96 -2.12 -0.43; N 1.52 2.65 1.01; H 0.76 -1.25 3.03; N -2.13 -2.63 0.44; N 3.04 1.35 -0.93"}, "highest_top": {"distance_from_the_lowest_site_Å": 8.7, "film's_bonds_changed_since_then": "none", "neighbours_Å": "H 2.24, N 2.61, N 2.73, N 2.74, Si 2.87, N 2.94, Si 2.97, H 3.00, N 3.08", "guest's_Bader_charge_e": 0.75, "cell's_moment_μB": 0, "film's_strain_energy_eV": 3.25, "atoms_within_3.6_Å_of_the_guest_xyz": "H 1.73 -0.82 1.16; N -2.59 0.37 -0.06; Si 2.35 -1.23 -0.13; N -0.66 1.62 2.09; N -0.88 -0.12 -2.59; Si -2.16 0.68 1.76; N 2.10 -0.84 -1.88; Si 0.86 0.25 -2.83; Si -2.25 0.71 -1.83; H 1.53 2.15 -1.41; N 0.96 1.88 -2.20; N -1.75 -0.88 2.38; Si 0.79 1.10 3.15; H -1.24 3.19 -0.55; N 2.00 -2.83 0.20; N -1.83 2.39 -1.91; H -1.23 -0.78 -3.28"}, "hops": [{"top_eV": 3.84, "neighbours_at_the_top_Å": "H 2.27, H 2.51, N 2.57, N 2.81, N 3.03, H 3.03", "next_site_eV": 2.81, "neighbours_there_Å": "H 2.37, H 2.63, H 2.70, H 2.71, N 2.72, H 2.73, N 2.92, N 3.11", "guest_moves_Å": 5.5, "film's_largest_move_Å": 1.5, "lesser_sites_passed": 1}, {"top_eV": 3.57, "neighbours_at_the_top_Å": "H 2.23, H 2.34, H 2.63, H 2.73, N 2.73, H 2.76, N 2.85, N 2.86, N 3.08, N 3.49", "next_site_eV": 3.36, "neighbours_there_Å": "H 2.40, H 2.40, H 2.69, N 2.71, H 2.71, H 2.79, N 2.88, H 2.92, N 3.15, N 3.39", "guest_moves_Å": 0.2, "film's_largest_move_Å": 2.0}, {"top_eV": 3.63, "neighbours_at_the_top_Å": "H 2.50, H 2.68, N 2.76, N 3.09, N 3.12, H 3.14, H 3.28, N 3.49, N 3.55", "next_site_eV": 3.35, "neighbours_there_Å": "N 2.57, H 2.74, N 2.79, H 2.86, N 2.93, N 2.98, N 3.13, N 3.18, N 3.22", "guest_moves_Å": 2.0, "film's_largest_move_Å": 0.6}, {"top_eV": 6.99, "neighbours_at_the_top_Å": "H 2.24, N 2.61, N 2.73, N 2.74, Si 2.87, N 2.94, Si 2.97, H 3.00, N 3.08", "next_site_eV": 0.69, "neighbours_there_Å": "N 2.75, N 2.94, N 3.00, N 3.04, N 3.08, N 3.29, H 3.30, N 3.32, H 3.33, N 3.33, N 3.41, N 3.43", "guest_moves_Å": 5.7, "film's_largest_move_Å": 1.8}], "film's_bonds_changed_at_the_end": "none", "lasting_change_in_the_film_eV": 0.0}}}, "doubts": ["Some of these results are doubtful; see the notes after them."], "notes_on_the_results": {"doubts": ["In cell 2 a clearly lower chain goes 9.5 Å, so the barrier depends much on the distance that is asked.", "At the lowest site in cell 4, the guest binds to or undoes a flaw of the cell's own (N with 2 bonds), which may hold some of the charge, and may be rarer in a real film."]}, "run_times": ["further relaxations at one charge, in r²SCAN at the searches' cutoff, in our DFT code, 4 runs (133 atoms): 485 to 866 s each on 8 vCPUs (AMD EPYC, Intel Xeon).", "a stretch of the search for hops, in r²SCAN at the searches' cutoff, in our DFT code, 9 runs (133 atoms): 950 to 7,421 s each on 16 vCPUs (AMD EPYC, AMD EPYC 9755, Intel Xeon, Intel Xeon 6975P-C).", "searches for saddles and their ends with a learned potential, and not DFT, 8 runs (133 atoms): 63 to 316 s each on one shared H100.", "saddles from proposed paths, in r²SCAN at the searches' cutoff, in our DFT code, 4 runs (133 atoms): 817 to 8,948 s each on 8 vCPUs (AMD EPYC, Intel Xeon).", "single points in r²SCAN, with the search for lower states, in our DFT code, 14 runs (132 to 133 atoms): 32 to 872 s each on 8 vCPUs (AMD EPYC, AMD EPYC 9755, Intel Xeon).", "single points in r²SCAN, then r²SCAN+rVV10, then PBEsol, with the search for lower states, in our DFT code, 8 runs (133 atoms): 55 to 140 s each on 8 vCPUs (AMD EPYC, AMD EPYC 9755, Intel Xeon, Intel Xeon 6975P-C).", "single points in HSE06, then DD-PBE0, with the search for lower states, in our DFT code, 4 runs (133 atoms): 141 to 209 s each on 16 vCPUs (Intel Xeon).", "relaxations of the film with the guest taken out, in r²SCAN at the searches' cutoff, in our DFT code, 4 runs (132 atoms): 130 to 815 s each on 4 vCPUs (AMD EPYC, Intel Xeon).", "single points in HSE06, then DD-PBE0, with the search for lower states, in our DFT code, 4 runs (133 atoms): 14 to 26 s each on one H100.", "bands that could complete a lower chain, in r²SCAN at the searches' cutoff, in our DFT code (133 atoms): 65 s on one H100.", "a stretch of the search for hops, in r²SCAN at the searches' cutoff, in our DFT code, 2 runs (133 atoms): 837 to 1,243 s each on one H100."]}